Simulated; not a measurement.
{"formula": "CsI", "space_group": "Pm-3m", "property": "the gap, split-off energies, and Rashba and valley splittings of an insulator", "method": {"name": "a study of the band edges with spin–orbit coupling, starting from the crystal as relaxed in r²SCAN+rVV10", "program": "dft", "settings": {"functional": "r2SCAN"}, "run_in": "r²SCAN with spin–orbit coupling", "as_run": ["The DFT code calculated the crystal again in r²SCAN with spin–orbit coupling, self-consistently and with no atom moved."], "in_general": "The DFT code finds the band edges self-consistently with spin–orbit coupling, on the ground state's structure. A Rashba or other linear coefficient is half the slope at which the spins' branches part, from where time reversal joins them. In r²SCAN, split-off energies lie typically 5% under the measurements in Carrier and Wei (arXiv:cond-mat/0403409). One giant Rashba splitting matches Sakano's photoemission (arXiv:1205.3005). The gaps are too narrow. The DFT code gives the levels and spins. Our own scripts take their differences and slopes, and take the crystal field out of a split-off energy by Hopfield's model."}, "notes": ["The DFT code calculated the crystal again in r²SCAN with spin–orbit coupling, self-consistently and with no atom moved.", "The crystal has an inversion, which with time reversal keeps every level twofold, so no band's spins are split."], "values": {"band_gap_with_spin–orbit_coupling_in_r²SCAN_in_eV": 4.35, "split-off_energy_of_the_valence_edge_in_r²SCAN_in_eV": null, "spin_splitting_at_the_valence_edge_in_r²SCAN_in_meV": 0, "linear_coefficient_of_the_valence_edge's_spin_splitting_in_r²SCAN_in_eV_Å": 0, "share_of_Rashba's_pattern_in_the_valence_edge's_spins_in_r²SCAN_in_%": 0, "share_of_the_valence_edge's_spins_on_one_axis_in_r²SCAN_in_%": null, "overall_share_of_the_valence_edge's_spins_on_one_axis_in_r²SCAN_in_%": null, "split-off_energy_of_the_conduction_edge_in_r²SCAN_in_eV": null, "spin_splitting_at_the_conduction_edge_in_r²SCAN_in_meV": 0, "linear_coefficient_of_the_conduction_edge's_spin_splitting_in_r²SCAN_in_eV_Å": 0, "share_of_Rashba's_pattern_in_the_conduction_edge's_spins_in_r²SCAN_in_%": 0, "share_of_the_conduction_edge's_spins_on_one_axis_in_r²SCAN_in_%": null, "overall_share_of_the_conduction_edge's_spins_on_one_axis_in_r²SCAN_in_%": null, "valley_splitting_of_the_valence_edge_in_r²SCAN_in_meV": 0}, "structure": {"cell": {"a": 4.537}, "sites": [["Cs", "1a", 0, 0, 0], ["I", "1b", 0.5, 0.5, 0.5]], "relaxed_in": "r²SCAN+rVV10", "starting_structure": "a measured one from the Crystallography Open Database"}, "notes_on_the_results": {"notes": ["Band gap with the coupling: 4.35 eV, direct, at Γ, against 4.60 eV without it.", "Without the coupling, the valence edge at M has three levels within 885 meV. With it, the second pair of levels there lies 803 meV lower than the first, and the third 1.40 eV lower. The closest fit to one threefold level has a split-off energy of 777 meV. That doesn't count as a value, since levels so far apart may be unrelated, and fit by chance.", "Without the coupling, the conduction edge isn't a threefold level that lies clear of the other bands, so it gets no split-off energy."]}, "run_times": {"this_calculation": ["r²SCAN single point, 2 runs (2 atoms): 2 s (5×5×5 k-mesh) and 2 s (500 k-points) on 4 vCPUs (Intel Xeon).", "r²SCAN single point with band energies, 2 runs (2 atoms, 5×5×5 k-mesh): 2 s (bands at 51 k-points) and 2 s (bands at 20 k-points) on 4 vCPUs (Intel Xeon).", "r²SCAN+SOC single point with band energies (2 atoms, 5×5×5 k-mesh, with a search for the band edges over many further k-points): 12 s on 4 vCPUs (Intel Xeon).", "Together these used 80 vCPU-seconds."]}}